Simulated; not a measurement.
{"formula": "LuAl2", "space_group": "Fd-3m", "property": "cell", "units": {"volume": "Å³ per atom", "a": "Å"}, "notes": ["A calculated cell leaves out zero-point and thermal expansion, unless its method names them.", "The starting structure is a calculated one from the Materials Project, with 6 atoms in the primitive cell.", "A method without structure_from relaxed the crystal itself. Its time sums all of its runs on this crystal, with any search of magnetic orders. A method with structure_from starts from that ground state, whose runs its time leaves out, and so does one with relaxed_again_from, which then relaxes the crystal by its own method. Runs on elements and free atoms, which many crystals share, are mostly left out too. Machines differ, so like runs' times can differ severalfold. K-points are counted before symmetry."], "calculated": {"learned potentials": [{"method": "MACE-MPA-0 (a learned potential that was trained on PBE), at its own relaxed structure and not DFT's", "program": "UPET 0.3.1; MACE 0.3.16; ASE 3.30", "calculation": "a look by learned potentials", "values": {"volume": 19.36}, "vCPU_hours": 0.34, "longest_run": "The learned potentials MACE-MPA-0, PET-MAD, PET-OMat and PET-OMATPES, relaxation in each (32 atoms): 47 s on 4 vCPUs (AMD EPYC)", "time_is_shared_with": ["PET-MAD", "PET-OMATPES", "PET-OMat"]}, {"method": "PET-MAD (a learned potential that was trained on r²SCAN), at its own relaxed structure and not DFT's", "program": "UPET 0.3.1; MACE 0.3.16; ASE 3.30", "calculation": "a look by learned potentials", "values": {"volume": 19.16}, "vCPU_hours": 0.34, "longest_run": "The learned potentials MACE-MPA-0, PET-MAD, PET-OMat and PET-OMATPES, relaxation in each (32 atoms): 47 s on 4 vCPUs (AMD EPYC)", "time_is_shared_with": ["PET-OMATPES", "PET-OMat", "MACE-MPA-0"]}, {"method": "PET-OMat (a learned potential that was trained on PBE), at its own relaxed structure and not DFT's", "program": "UPET 0.3.1; MACE 0.3.16; ASE 3.30", "calculation": "a look by learned potentials", "values": {"volume": 19.43}, "vCPU_hours": 0.34, "longest_run": "The learned potentials MACE-MPA-0, PET-MAD, PET-OMat and PET-OMATPES, relaxation in each (32 atoms): 47 s on 4 vCPUs (AMD EPYC)", "time_is_shared_with": ["PET-MAD", "PET-OMATPES", "MACE-MPA-0"]}, {"method": "PET-OMATPES (a learned potential that was trained on r²SCAN), at its own relaxed structure and not DFT's", "program": "UPET 0.3.1; MACE 0.3.16; ASE 3.30", "calculation": "a look by learned potentials", "values": {"volume": 19.08}, "vCPU_hours": 0.34, "longest_run": "The learned potentials MACE-MPA-0, PET-MAD, PET-OMat and PET-OMATPES, relaxation in each (32 atoms): 47 s on 4 vCPUs (AMD EPYC)", "time_is_shared_with": ["PET-MAD", "PET-OMat", "MACE-MPA-0"]}], "the local density approximation": [{"method": "LDA", "program": "our DFT code", "values": {"volume": 18.22, "a": 7.59}, "vCPU_hours": 0.11, "longest_run": "Our DFT code, LDA single point (12 atoms, 256 k-points, spin-polarised, light settings): 13 s on 4 vCPUs (Intel Xeon)"}], "GGAs": [{"method": "AM05", "program": "VASP 6.6.1", "values": {"volume": 18.88, "a": 7.681}}, {"method": "BLYP", "program": "our DFT code", "values": {"volume": 19.95, "a": 7.823}, "vCPU_hours": 0.1, "longest_run": "Our DFT code, BLYP single point (12 atoms, 256 k-points, spin-polarised, light settings): 13 s on 4 vCPUs (Intel Xeon)"}, {"method": "PBE", "program": "VASP 6.6.1", "values": {"volume": 19.4, "a": 7.751}}, {"method": "PBE", "program": "our DFT code", "values": {"volume": 19.37, "a": 7.747}, "vCPU_hours": 0.08, "longest_run": "Our DFT code, PBE single point (12 atoms, 216 k-points, spin-polarised, light settings): 10 s on 4 vCPUs (AMD EPYC)"}, {"method": "PBEsol", "program": "our DFT code", "values": {"volume": 18.82, "a": 7.672}, "vCPU_hours": 0.097, "longest_run": "Our DFT code, PBEsol single point (12 atoms, 216 k-points, spin-polarised, light settings): 12 s on 4 vCPUs (AMD EPYC)"}, {"method": "PBEsol", "program": "VASP 6.6.1", "values": {"volume": 18.87, "a": 7.68}}, {"method": "revPBE", "program": "our DFT code", "values": {"volume": 19.75, "a": 7.796}, "vCPU_hours": 0.1, "longest_run": "Our DFT code, revPBE single point (12 atoms, 216 k-points, spin-polarised, light settings): 12 s on 4 vCPUs (AMD EPYC)"}, {"method": "RPBE", "program": "our DFT code", "values": {"volume": 19.87, "a": 7.813}, "vCPU_hours": 0.099, "longest_run": "Our DFT code, RPBE single point (12 atoms, 256 k-points, spin-polarised, light settings): 14 s on 4 vCPUs (Intel Xeon)"}], "GGAs with dispersion forces": [{"method": "BEEF-vdW", "program": "VASP 6.6.1", "values": {"volume": 19.31, "a": 7.739}}, {"method": "optB86b-vdW", "program": "VASP 6.6.1", "values": {"volume": 19.06, "a": 7.705}}, {"method": "optB88-vdW", "program": "VASP 6.6.1", "values": {"volume": 19.21, "a": 7.725}}, {"method": "PBE+D3", "program": "our DFT code", "values": {"volume": 18.66, "a": 7.651}, "vCPU_hours": 0.09, "longest_run": "Our DFT code, PBE+D3 single point (12 atoms, 216 k-points, spin-polarised, light settings): 10 s on 4 vCPUs (AMD EPYC)"}, {"method": "rev-vdW-DF2", "program": "VASP 6.6.1", "values": {"volume": 19.06, "a": 7.705}}, {"method": "revPBE+D3", "program": "our DFT code", "values": {"volume": 18.42, "a": 7.618}, "vCPU_hours": 0.11, "longest_run": "Our DFT code, revPBE+D3 single point (12 atoms, 256 k-points, spin-polarised, light settings): 15 s on 4 vCPUs (Intel Xeon)"}, {"method": "rVV10", "program": "VASP 6.6.1", "values": {"volume": 19.24, "a": 7.729}}, {"method": "vdW-DF-cx", "program": "VASP 6.6.1", "values": {"volume": 18.95, "a": 7.69}}, {"method": "vdW-DF2", "program": "VASP 6.6.1", "values": {"volume": 19.86, "a": 7.811}}, {"method": "vdW-DF3-opt2", "program": "VASP 6.6.1", "values": {"volume": 19.01, "a": 7.699}}], "meta-GGAs": [{"method": "LAK", "program": "VASP 6.6.1", "values": {"volume": 19.31, "a": 7.739}}, {"method": "MS2", "program": "VASP 6.6.1", "values": {"volume": 18.94, "a": 7.688}}, {"method": "OFR2", "program": "VASP 6.6.1", "values": {"volume": 18.78, "a": 7.667}}, {"method": "r²SCAN", "program": "our DFT code", "values": {"volume": 19.04, "a": 7.703}, "vCPU_hours": 0.18, "longest_run": "Our DFT code, r²SCAN single point (12 atoms, 216 k-points, spin-polarised, light settings): 10 s on 16 vCPUs (AMD EPYC)"}, {"method": "r²SCAN", "program": "VASP 6.6.1", "values": {"volume": 19.08, "a": 7.708}}, {"method": "r²SCAN", "program": "ABINIT 10.8.3", "values": {"volume": 19.03, "a": 7.701}}, {"method": "r²SCAN+D3", "program": "our DFT code", "values": {"volume": 18.74, "a": 7.662}, "vCPU_hours": 0.16, "longest_run": "Our DFT code, r²SCAN+D3 single point (6 atoms, 7×7×7 k-mesh, spin-polarised, light settings): 8 s on 4 vCPUs (Intel Xeon)"}, {"method": "r²SCAN+D4", "program": "our DFT code", "values": {"volume": 18.87, "a": 7.68}, "vCPU_hours": 0.16, "longest_run": "Our DFT code, r²SCAN+D4 single point (12 atoms, 256 k-points, spin-polarised, light settings): 9 s on 16 vCPUs (Intel Xeon)"}, {"method": "r²SCAN+rVV10", "program": "our DFT code", "values": {"volume": 18.91, "a": 7.685}, "vCPU_hours": 0.14, "longest_run": "Our DFT code, r²SCAN+rVV10 single point (6 atoms, 5×5×5 k-mesh, spin-polarised): 8 s on 4 vCPUs (AMD EPYC)"}, {"method": "SCAN", "program": "VASP 6.6.1", "values": {"volume": 18.9, "a": 7.683}}], "hybrid functionals": [{"method": "B3LYP", "program": "our DFT code", "values": {"volume": 19.67, "a": 7.787}, "vCPU_hours": 0.51, "longest_run": "Our DFT code, B3LYP relaxation (6 atoms, 5×5×5 k-mesh, 4 steps): 72 s on 16 vCPUs (Intel Xeon)"}, {"method": "HSE06", "program": "our DFT code", "values": {"volume": 19.38, "a": 7.748}, "vCPU_hours": 0.39, "longest_run": "Our DFT code, HSE06 relaxation (6 atoms, 5×5×5 k-mesh, 4 steps): 47 s on 16 vCPUs (AMD EPYC)"}, {"method": "HSE06", "program": "VASP 6.6.1", "values": {"volume": 19.51, "a": 7.765}}, {"method": "HSE06+D3", "program": "our DFT code", "values": {"volume": 18.44, "a": 7.621}, "vCPU_hours": 0.39, "longest_run": "Our DFT code, HSE06+D3 relaxation (6 atoms, 5×5×5 k-mesh, 4 steps): 56 s on 16 vCPUs (Intel Xeon)"}, {"method": "HSEsol", "program": "our DFT code", "values": {"volume": 18.97, "a": 7.693}, "vCPU_hours": 0.44, "longest_run": "Our DFT code, HSEsol relaxation (6 atoms, 5×5×5 k-mesh, 4 steps): 57 s on 16 vCPUs (AMD EPYC)"}, {"method": "PBE0", "program": "our DFT code", "values": {"volume": 19.31, "a": 7.739}, "vCPU_hours": 0.38, "longest_run": "Our DFT code, PBE0 relaxation (6 atoms, 5×5×5 k-mesh, 4 steps): 44 s on 16 vCPUs (Intel Xeon)"}, {"method": "r²SCAN0", "program": "our DFT code", "values": {"volume": 19.15, "a": 7.718}, "vCPU_hours": 0.32, "longest_run": "Our DFT code, r²SCAN0 relaxation (6 atoms, 5×5×5 k-mesh, 4 steps): 31 s on 16 vCPUs (AMD EPYC)"}, {"method": "r²SCANh", "program": "our DFT code", "values": {"volume": 19.09, "a": 7.71}, "vCPU_hours": 0.29, "longest_run": "Our DFT code, r²SCANh relaxation (6 atoms, 5×5×5 k-mesh, 3 steps): 24 s on 16 vCPUs (AMD EPYC)"}]}, "without_a_value": [{"methods": ["revTPSS in VASP"], "why": "Our set-up doesn't run it."}, {"methods": ["r²SCAN-L in VASP"], "why": "Our set-up doesn't run it."}]}